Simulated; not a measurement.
{"formula": "LiHgGaF6", "space_group": "P-31c", "property": "effective masses", "method": {"name": "r²SCAN without spin–orbit coupling or phonons, as the bare bands' conductivity masses, averaged over each edge's carriers at 300 K", "program": "The DFT code and BoltzTraP2 26.3.1", "known_error": "In our tests against HSE06 with spin–orbit coupling, r²SCAN's mean masses were 8% off for the electrons of 12 semiconductors and 13% off for the holes of nine, which were mostly too light."}, "notes": ["A carrier's mass is the harmonic mean over directions.", "The distance to the next band is the least at one k-point, among the states within 0.1 eV of the edge.", "Spin–orbit coupling on its heavy atoms can change the masses markedly.", "Coordinates of k are in the reciprocal axes of the conventional cell.", "The remaining notes are on the crystal's structure and ground state.", "The gap of a halide in r²SCAN is typically 25 to 35% too narrow, by our tests.", "With spin–orbit coupling a gap in r²SCAN is usually too narrow, so it needn't be nearer the real one than the gap without."], "structure": {"cell": {"a": 5.111, "c": 9.764}, "sites": [["Li", "2c", "1/3", "2/3", 0.25], ["Hg", "2b", 0, 0, 0], ["Ga", "2d", "2/3", "1/3", 0.25], ["F", "12i", 0.0156, 0.3712, 0.6416]], "relaxed_in": "r²SCAN", "starting_structure": "a calculated one from the Alexandria database"}, "values": {"electron_mass_mₑ": 0.56, "electron_masses_by_direction_mₑ": {"in the ab plane": 0.58, "along c": 0.53}, "electron_density_of_states_mass_mₑ": 0.55, "effective_density_of_conduction_states_at_300_K_per_cm3": 1e+19, "conduction_bottom_at": "Γ", "distance_to_the_next_conduction_band_eV": 1.16, "hole_mass_mₑ": 1.9, "hole_masses_by_direction_mₑ": {"in the ab plane": 2.2, "along c": 1.4}, "hole_density_of_states_mass_mₑ": 13, "effective_density_of_valence_states_at_300_K_per_cm3": 1.1e+21, "valence_top_at": "near k = (0.45, −0.22, 0.48)", "distance_to_the_next_valence_band_eV": 0.0}, "ground_state": {"method": "r²SCAN", "program": "dft", "energy_above_hull_meV_per_atom": 0, "magnetic_order": "none"}, "notes_on_the_results": {"notes": ["The valence band comes within 0.02 eV of its top at Γ too."]}, "run_times": {"this_property": ["r²SCAN single point with band energies, 3 runs (18 atoms, 48 k-points): from 8 s (bands at 1 k-point) to 16 s (bands at 29 k-points) on 4 vCPUs (Intel Xeon), summing to 40 s.", "r²SCAN single point with band energies, 4 runs (18 atoms, 48 k-points): from 13 s (bands at 263 k-points) to 23 s (bands at 320 k-points) on 16 vCPUs (Intel Xeon), summing to 72 s.", "BoltzTraP2, band interpolation and Boltzmann transport (18 atoms, 5 bands, 556 irreducible k-points): 37 s on 4 vCPUs (Intel Xeon).", "Together these used 24 vCPU-minutes."]}}